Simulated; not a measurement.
{"formula": "EuPdGe3", "space_group": "I4mm", "property": "altermagnetism and spin splitting", "method": {"name": "r²SCAN", "program": "dft", "known_error": "Its classing of a given order agreed with a second analysis for all 137 antiferromagnets in our tests, so it is as sure as the calculated order and structure."}, "notes": ["The remaining notes are on the crystal's structure and ground state.", "r²SCAN puts Eu's filled 4f levels too high, which narrows the gap of a compound of divalent Eu or closes it, and its volume can be 5% too small.", "r²SCAN can choose the wrong magnetic order in a metal."], "structure": {"cell": {"a": 4.463, "c": 10.09}, "sites": [["Eu", "2a", 0, 0, 0], ["Pd", "2a", 0, 0, 0.3513], ["Ge", "2a", 0, 0, 0.5948], ["Ge", "4b", 0, 0.5, 0.2416]], "relaxed_in": "r²SCAN", "starting_structure": "a calculated one from the Materials Project"}, "values": {"is_altermagnet": false, "largest_spin_moment_within_a_sphere_μB": 6.82}, "ground_state": {"method": "r²SCAN", "program": "dft", "energy_above_hull_meV_per_atom": 0, "magnetic_order": "antiferromagnetic"}, "notes_on_the_results": {"notes": ["In the calculated order, spins are parallel out to 4.46 Å, and opposed in all of the Eu–Eu pairs at 5.95 Å and in none at 6.31 Å. The real crystal's pattern can be another.", "It isn't an altermagnet, since a translation takes one spin's atoms to the other's, which makes the two spins' bands the same at every k-point. None of the orders that were searched is one."]}}